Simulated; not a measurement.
{"formula": "Rh3ZnGa2", "space_group": "P4/mmm", "property": "Bader charges", "method": {"name": "r²SCAN, with Bader's analysis of the density", "program": "our DFT code", "known_error": "In our tests on over 100 crystals, our DFT code's and VASP's mean charges of an element differed by 0.01 e in the median, and by about 0.3 e at most, in perchlorates, where our DFT code's match a calculation with all the electrons."}, "notes": ["A Bader charge is not an oxidation state: in a salt it's usually smaller, and in an alloy it also counts how the atoms share the space.", "Our own script averages the atoms' charges, and gives any maximum of the density on a bond between two like atoms of a non-metal or metalloid to those atoms.", "Electrons between the atoms, as in an electride, count as an atom's unless the density has a maximum there."], "structure": {"cell": {"a": 2.994, "c": 8.975}, "sites": [["Rh", "1a", 0, 0, 0], ["Rh", "2g", 0, 0, 0.3289], ["Zn", "1d", 0.5, 0.5, 0.5], ["Ga", "2h", 0.5, 0.5, 0.1706]], "relaxed_in": "r²SCAN", "starting_structure": "a calculated one from the Open Quantum Materials Database"}, "values": {"mean_charges_e": {"Rh": -0.62, "Zn": 0.48, "Ga": 0.69}, "mean_basin_volumes_Å3": {"Rh": 16.2, "Zn": 10.6, "Ga": 10.6}}, "ground_state": {"method": "r²SCAN", "program": "our DFT code", "energy_above_hull_meV_per_atom": 16, "magnetic_order": "none"}, "notes_on_the_results": {"notes": ["The remaining notes are on the crystal's structure and ground state.", "The crystal lies 16 meV per atom above another structure of this formula, one built by analogy with a form of Sc₂Rh₃Zn, in space group P-3m1."]}, "run_times": {"this_property": ["Our DFT code, r²SCAN single point with Bader charges (6 atoms, 1,152 k-points): 18 s on 4 vCPUs (AMD EPYC)."]}}